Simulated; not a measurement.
{"formula": "SrNi5P3", "space_group": "Cmcm", "property": "electric field gradients and quadrupole couplings", "method": {"name": "r²SCAN", "program": "our DFT code", "known_error": "In our tests on 74 crystals, 83 quadrupole couplings of various elements lay typically 10% from the measured ones, and within 25% four times in five, though small ones can be far off."}, "notes": ["The gradients are for atoms at rest. Vzz is the tensor's principal value of largest size. A coupling is the size of eQVzz/h, for the isotope's tabulated quadrupole moment Q (Stone, IAEA, INDC(NDS)-0833, 2021). A site's number counts its element's sites in the structure's order."], "caution": "Some of these results are doubtful; see the notes after them.", "structure": {"cell": {"a": 3.587, "b": 11.677, "c": 11.522}, "sites": [["Sr", "4c", 0, 0.1627, 0.25], ["Ni", "4a", 0, 0, 0], ["Ni", "8f", 0, 0.1975, 0.5676], ["Ni", "8f", 0, 0.4506, 0.1449], ["P", "4c", 0, 0.8855, 0.25], ["P", "8f", 0, 0.381, 0.5365]], "relaxed_in": "r²SCAN", "starting_structure": "a calculated one from the Materials Project"}, "values": {"sites": {"Sr": {"Vzz_1e21_V_per_m2": 2.19, "asymmetry": 0.37, "isotope": "87Sr", "quadrupole_coupling_size_MHz": 16.2, "highest_NQR_line_MHz": 2.66}, "Ni1": {"Vzz_1e21_V_per_m2": -2.64, "asymmetry": 0.85, "Vzz_axis": "at 81° to its shortest bond (to P)", "isotope": "61Ni", "quadrupole_coupling_size_MHz": 10.4, "highest_NQR_line_MHz": 5.77}, "Ni2": {"Vzz_1e21_V_per_m2": -0.9, "asymmetry": 0.39, "Vzz_axis": "along a", "isotope": "61Ni", "quadrupole_coupling_size_MHz": 3.53, "highest_NQR_line_MHz": 1.81}, "Ni3": {"Vzz_1e21_V_per_m2": 1.42, "asymmetry": 0.96, "Vzz_axis": "along a", "isotope": "61Ni", "quadrupole_coupling_size_MHz": 5.58, "highest_NQR_line_MHz": 3.19}, "P1": {"Vzz_1e21_V_per_m2": -1.04, "asymmetry": 0.48}, "P2": {"Vzz_1e21_V_per_m2": -0.75, "asymmetry": 0.2}}}, "ground_state": {"method": "r²SCAN", "program": "our DFT code", "energy_above_hull_meV_per_atom": 0, "magnetic_order": "none"}, "notes_on_the_results": {"notes": ["By Löwdin's projections, Ni1's d orbitals hold 8.88 electrons, and dxy + dx²−y² − (dxz + dyz)/2 − dz² is −0.15, with z along the axis of Vzz; Ni2's d orbitals hold 8.89 electrons, and dxy + dx²−y² − (dxz + dyz)/2 − dz² is −0.10, with z along the axis of Vzz; Ni3's d orbitals hold 8.88 electrons, and dxy + dx²−y² − (dxz + dyz)/2 − dz² is +0.02, with z along the axis of Vzz. These counts move charge from anions to cations, so they compare only between sites with like neighbours, and to about 0.03 electron. A positive imbalance makes Vzz more positive, but uneven p orbitals, which aren't counted, often outweigh it.", "The gradient at Ni1, Ni2 and Ni3 is less sure than the known error says. In our repeats of gradients over 0.3 × 10²¹ V/m² that passed our other checks, our DFT code's and VASP's sizes differed by over a quarter at 17 of 48 sites of Ni and 12 of 44 of Ir, against 4% of all others.", "At Sr, P1 and P2, a coarser mesh of k-points may change the gradient by up to a quarter, or by 0.04 × 10²¹ V/m² where it is small.", "Where the asymmetry is near 1, Vzz's sign and axis say little."]}, "run_times": {"this_property": ["Our DFT code, r²SCAN single point with electric field gradients, 2 runs (18 atoms): 28 s (450 k-points) and 37 s (768 k-points) on 16 vCPUs (AMD EPYC).", "Our DFT code, r²SCAN single point (18 atoms, 450 k-points): 30 s on 16 vCPUs (AMD EPYC).", "Together these used 25 vCPU-minutes."]}}